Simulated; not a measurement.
{"reaction": "[Ga(OMe)3]2 → 2 Ga(OMe)3", "what": "Splitting the dimer of trimethoxogallium, in the gas", "ligands": {"OMe": "methoxo"}, "about": "Each species is calculated as one uncharged molecule in vacuum, in its lowest form found, whatever its form in a real solid, liquid or vapour. Molecules are chosen to fill series, and some have never been made.", "series": ["Splitting the dimer of M(OMe)3, in the gas", "Splitting the dimer of GaZ3, in the gas"], "method": {"program": "The DFT code, in Gaussian basis sets, with all electrons and scalar relativity (X2C).", "structures": "Shapes, conformers and spins were searched with the learned potential OrbMol-v2. The lowest few of each spin were then relaxed in PBE0-D3(BJ), which also gave the harmonic vibrations. That used x2c-TZVPPall on C and H, and the energies' basis on other atoms.", "energies": "Single points on those structures, each with a search for lower electronic states, in x2c-TZVPPall (quadruple zeta from K on) with added diffuse functions, and with no counterpoise correction. Open shells are unrestricted, and so is a singlet where that lowers it. Each species has the spin that is lowest in ωB97M-V, which is the main method. ωB97M(2) is a double hybrid.", "CCSD(T)": "On restricted Hartree–Fock orbitals, in x2c-TZVPPall, plus MP2's change on going to x2c-QZVPPall with added diffuse functions. Hf to Hg instead have cc-pwCVTZ-PP and cc-pwCVQZ-PP, with core potentials. The valence is correlated, with any shells just under it, and the rest is frozen. It isn't extrapolated to a complete basis.", "thermal_terms": "An ideal gas at 1 bar, of rigid rotors with PBE0-D3(BJ)'s unscaled harmonic vibrations. The entropy of modes under about 100 cm⁻¹ is damped by Grimme's formula. Only one conformer counts, so entropies and free energies of floppy molecules are rough. All the methods share these terms, and the spin–orbit shift.", "charges_and_bond_orders": "Intrinsic charges and spin populations come from the DFT code's own form of intrinsic atomic orbitals, and bond orders are Wiberg–Mayer indices in similar orbitals.", "spin_orbit_coupling": "Only degenerate radicals' first-order lowering is counted, from their PBE0 orbitals, or for a free atom from the DFT code's built-in PBE atom."}, "check_against_measurements": "This reaction counts as unchecked, as the check had too few cases like it. On 20 measured enthalpies of splitting dimers (halides of Li, Na, K, Al, Ga, In, Sn and Fe, and Al2Me6), ωB97M-V is off by a mean of 5 kJ/mol (3.1%), and passes the marks that were set beforehand.", "check_of_the_search": "Of 139 random reactions that were searched again, with 2.5 times the effort and other random starts, 0 of 263 species and 2 of 32 saddles came out over 4 kJ/mol lower. The largest fall in a barrier was 41 kJ/mol (13%). The reaction enthalpies moved by a mean of 0.1 kJ/mol (0.04%). That leaves out 1 whose repeat hadn't ended.", "products_less_reactants": {"enthalpy_at_298_K_kJ_per_mol": {"ωB97M-V": 206.2, "PBE0-D3(BJ)": 197.9, "r²SCAN-D4": 204.1, "ωB97M(2)": 204.0, "CCSD(T)": 210.4}, "agreement": "The 5 values agree on its sign. They span 12 kJ/mol, or 6% of ωB97M-V's.", "its_parts_kJ_per_mol": {"ωB97M-V electronic energy": 212.0, "spin–orbit shift": 0.0, "PBE0-D3(BJ) zero-point energy": -7.2, "heating to 298 K": 1.4}, "PBE0-D3(BJ)_entropy_at_298_K_J_per_mol_K": 203, "ωB97M-V_Gibbs_energy_at_1_bar_kJ_per_mol": {"298 K": 146, "500 K": 105, "700 K": 65}, "D3(BJ)_dispersion's_part_of_PBE0's_value_kJ_per_mol": 25.8}, "ceilings_on_the_rate": {"method": "A rough ceiling, as no path was searched: the equilibrium constant, times the rate at which the two products would rejoin if every collision of hard spheres 5 Å across did so, and at most kT/h. A barrier to rejoining, a change of spin or the need to line up makes the real rate lower, perhaps by powers of ten. It's the forward rate alone, in the high-pressure limit, so a small molecule at a reactor's pressure can be far slower, and a surface far faster. The rates aren't checked against measurements, and an error of 10 kJ/mol changes one 8-fold at 300 °C. The methods share their entropies, whose error can be tenfold too, and isn't in the spread.", "200 °C": {"log10_of_the_rate_per_s": {"ωB97M-V": -2.8, "PBE0-D3(BJ)": -1.9, "r²SCAN-D4": -2.6, "ωB97M(2)": -2.6, "CCSD(T)": -3.3}, "spread_across_methods_in_powers_of_ten": 1.4, "in_ωB97M-V": {"set_by": "the products' parting", "ΔH_kJ_per_mol": 204, "log10_of_the_prefactor_of_exp(−ΔH/RT)_per_s": 19.6}}, "300 °C": {"log10_of_the_rate_per_s": {"ωB97M-V": 1.1, "PBE0-D3(BJ)": 1.8, "r²SCAN-D4": 1.3, "ωB97M(2)": 1.3, "CCSD(T)": 0.7}, "spread_across_methods_in_powers_of_ten": 1.1, "in_ωB97M-V": {"set_by": "the products' parting", "ΔH_kJ_per_mol": 202, "log10_of_the_prefactor_of_exp(−ΔH/RT)_per_s": 19.5}}, "400 °C": {"log10_of_the_rate_per_s": {"ωB97M-V": 3.8, "PBE0-D3(BJ)": 4.4, "r²SCAN-D4": 4.0, "ωB97M(2)": 4.0, "CCSD(T)": 3.5}, "spread_across_methods_in_powers_of_ten": 1.0, "in_ωB97M-V": {"set_by": "the products' parting", "ΔH_kJ_per_mol": 200, "log10_of_the_prefactor_of_exp(−ΔH/RT)_per_s": 19.4}}}, "species": [{"species": "[Ga(OMe)3]2", "name": "trimethoxogallium dimer", "formula": "C6H18Ga2O6", "spin": "singlet", "starts_relaxed": {"by the learned potential": 72, "by DFT, until clearly higher": 3}, "in_PBE0-D3(BJ)": {"bonds_to_the_centre": [{"ligand": "OMe", "count": 2, "binds": "bridging", "distances_Å": {"Ga–O": [1.91, 1.924]}, "sum_of_those_bonds'_orders": 0.96, "ligand's_intrinsic_charge_e": -0.34}, {"ligand": "OMe", "count": 4, "distances_Å": {"Ga–O": 1.777}, "bond_order": 0.79, "relaxed_force_constant_N_per_m": 360, "ligand's_intrinsic_charge_e": -0.45}], "angles_degrees": {"O–Ga–O": [81, 106, 109, 116, 118, 121]}, "distance_between_the_centres_Å": 2.919, "bond_order_between_the_centres": 0.03, "centre's_charge_e": {"intrinsic": 1.23, "Bader": 1.95}, "dipole_moment_D": 0.04, "highest_filled_level_eV": -7.55, "orbital_gap_eV": 6.94, "zero_point_energy_kJ_per_mol": 664.2, "entropy_at_298_K_J_per_mol_K": 680, "strongest_harmonic_infrared_bands_[cm⁻¹,km/mol]": [[556, 242], [1083, 400], [1118, 551], [1128, 293], [2998, 336]], "atoms_Å": "Ga 0.000 0.000 0.000; C 1.461 1.743 1.891; O 0.733 1.629 0.675; H 1.138 2.634 2.432; H 1.282 0.867 2.516; H 2.527 1.824 1.672; C 1.309 0.081 -2.440; O 0.760 -0.730 -1.430; H 1.179 -0.416 -3.406; H 0.841 1.071 -2.509; H 2.382 0.236 -2.281; C -0.421 -2.398 1.344; O -0.399 -0.993 1.414; H -1.386 -2.766 0.974; H -0.275 -2.799 2.351; H 0.365 -2.805 0.699; Ga -0.634 2.848 0.086; C -1.983 2.798 2.502; O -1.396 3.599 1.505; H -1.968 3.347 3.448; H -3.026 2.563 2.263; H -1.458 1.847 2.660; C -0.172 5.225 -1.288; O -0.216 3.820 -1.337; H -0.283 5.612 -2.305; H -0.972 5.654 -0.674; H 0.786 5.584 -0.894; C -2.105 1.103 -1.792; O -1.376 1.218 -0.576; H -3.172 1.035 -1.571; H -1.791 0.205 -2.326; H -1.917 1.973 -2.424"}}, {"species": "Ga(OMe)3", "name": "trimethoxogallium", "formula": "C3H9GaO3", "spin": "singlet", "starts_relaxed": {"by the learned potential": 32, "by DFT, until clearly higher": 1}, "in_PBE0-D3(BJ)": {"bonds_to_the_centre": [{"ligand": "OMe", "count": 3, "distances_Å": {"Ga–O": 1.76}, "bond_order": 0.84, "relaxed_force_constant_N_per_m": 395, "ligand's_intrinsic_charge_e": -0.42}], "angles_degrees": {"O–Ga–O": [120]}, "centre's_charge_e": {"intrinsic": 1.27, "Bader": 1.88}, "dipole_moment_D": 0.0, "highest_filled_level_eV": -7.85, "orbital_gap_eV": 6.95, "zero_point_energy_kJ_per_mol": 328.5, "entropy_at_298_K_J_per_mol_K": 441, "strongest_harmonic_infrared_bands_[cm⁻¹,km/mol]": [[665, 191], [1113, 666], [1209, 51], [3013, 252], [3086, 185]], "atoms_Å": "Ga 0.000 0.000 0.000; C 0.867 -0.958 -2.456; O 0.198 0.064 -1.748; H 0.190 -1.392 -3.197; H 1.725 -0.533 -2.985; H 1.229 -1.764 -1.810; C -1.374 2.407 0.144; O -0.844 1.298 0.838; H -1.217 2.353 -0.938; H -0.907 3.326 0.512; H -2.450 2.473 0.330; C 0.507 -1.449 2.313; O 0.644 -1.363 0.910; H 1.498 -1.490 2.774; H -0.028 -2.367 2.570; H -0.036 -0.603 2.745"}}], "notes_on_the_results": {"remarks": ["The dimer is bridged by 2 OMe."]}, "run_times": ["search over shapes, conformers and spins, with the learned potential OrbMol-v2, 2 runs (16 to 32 atoms): 97 to 1,069 s each on 4 vCPUs (AMD EPYC).", "PBE0-D3(BJ) relaxations and vibrations, in the DFT code (32 atoms): 854 s on 16 vCPUs (AMD EPYC).", "single points in four functionals, with PBE0's charges and bond orders, in the DFT code (32 atoms): 167 s on 16 vCPUs (AMD EPYC).", "PBE0-D3(BJ) relaxations and vibrations, in the DFT code (16 atoms): 135 s on 8 vCPUs (AMD EPYC).", "single points in four functionals, with PBE0's charges and bond orders, in the DFT code (16 atoms): 100 s on 8 vCPUs (AMD EPYC).", "CCSD(T) in a triple-zeta basis, and MP2 in a quadruple-zeta one, in the DFT code (32 atoms): 66 s on one H200.", "CCSD(T) in a triple-zeta basis, and MP2 in a quadruple-zeta one, in the DFT code (16 atoms): 210 s on 16 vCPUs (AMD EPYC)."]}